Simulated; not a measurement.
{"formula": "FeH10C8O12", "space_group": "P-1", "property": "refractive index and optical absorption", "method": {"name": "r²SCAN+U+rVV10 by independent particles, moved to HSE06's gap, without excitons, local fields, phonons or spin–orbit coupling", "program": "dft", "known_error": "We have no test on magnets, and in our tests on 54 other crystals with direct gaps over 1.2 eV, it missed the refractive index measured below the gap by 3% on average."}, "notes": ["In a magnet one shift for all transitions is crude, and those within an ion's own shell, which colour many such crystals, are missing. Local fields would lower the index and the absorption most for light polarised perpendicular to its layers. In our tests on four layered semiconductors, that index less the one within the layers was 0.2 to 0.6 too high, so a large birefringence may be half the real one, and a small one many times too small or of the wrong sign.", "The onsets share the error of HSE06's gap. In our tests on 44 magnetic insulators of 3d metals, HSE06 missed the measured gap, mostly an edge of absorption, by 0.7 eV on average, and was usually too wide.", "Coordinates of k are in the reciprocal axes of the conventional cell.", "The remaining notes are on the crystal's structure and ground state.", "In our tests on oxides, the gap in r²SCAN with a U missed measured ones by 0.5 eV on average, and was about as often too wide as too narrow.", "r²SCAN+U+rVV10 can choose the wrong magnetic order, or give one to a crystal that really has none."], "caution": "The crystal's structure or ground state is in some doubt; see the notes after the results.", "structure": {"cell": {"a": 5.064, "b": 7.255, "c": 8.744, "alpha": 65.12, "beta": 76.65, "gamma": 75.45}, "sites": [["Fe", "1a", 0, 0, 0], ["H", "1b", 0, 0, 0.5], ["H", "1g", 0, 0.5, 0.5], ["H", "2i", 0.0998, 0.3822, 0.8551], ["H", "2i", 0.1837, 0.2981, 0.0358], ["H", "2i", 0.2339, 0.8301, 0.2807], ["H", "2i", 0.4635, 0.7833, 0.1375], ["C", "2i", 0.3287, 0.3173, 0.281], ["C", "2i", 0.365, 0.7973, 0.5667], ["C", "2i", 0.3693, 0.3327, 0.436], ["C", "2i", 0.3975, 0.818, 0.7201], ["O", "2i", 0.1408, 0.3794, 0.1929], ["O", "2i", 0.1829, 0.8749, 0.4664], ["O", "2i", 0.2024, 0.2607, 0.9362], ["O", "2i", 0.2269, 0.4152, 0.5374], ["O", "2i", 0.2648, 0.9172, 0.8067], ["O", "2i", 0.2624, 0.8084, 0.1744]], "relaxed_in": "r²SCAN+U+rVV10 (U = 2.5 eV on Fe)", "starting_structure": "a measured one from the Crystallography Open Database"}, "values": {"refractive_index_at_long_wavelengths": 1.84, "electronic_permittivity": 3.37, "refractive_index_at_589_nm": 1.92, "refractive_index_at_589_nm_by_polarisation": {"at 41° from b": 1.5, "at 41° from c": 2.05, "at 50° from c": 2.16}, "birefringence_at_long_wavelengths": 0.546, "birefringence_at_589_nm": 0.664, "abbe_number": 11, "onset_of_direct_absorption_at_1_per_μm_eV": 2.92, "onset_above_band_gap_eV": 0.08, "onset_of_direct_absorption_at_10_per_μm_eV": 3.28, "direct_absorption_at_589_nm_per_μm": 0, "efficiency_of_an_ideal_solar_cell_0.5_μm_thick_by_direct_absorption_percent": 4.2}, "ground_state": {"method": "r²SCAN+U+rVV10", "program": "dft", "energy_above_hull_meV_per_atom": 195, "magnetic_order": "ferromagnetic", "kind_of_order_is_decided_in_this_method": false}, "notes_on_the_results": {"notes": ["Every transition is moved up by 0.60 eV, which makes the least direct gap 2.86 eV, as in HSE06. The band gap in HSE06 is 2.84 eV, and without phonons nothing is absorbed between the two.", "The transition across r²SCAN+U+rVV10's least direct gap, at the zone-boundary point k = (0.5, 0, 0.5), is forbidden or nearly so: its Kane energy 2|p|²/m is under 0.01 eV. The first transition at that point whose mean Kane energy is 1 eV or more lies 1.12 eV higher.", "Some polarisation reaches 1 per μm at 2.89 eV, and at 4.30 eV all of them do, a spread of 1.42 eV. The first polarisation lies at 34° from a and the last at 40° from b, 87° apart. In between, the strongest absorption falls back to 0.84 per μm, at 3.13 eV.", "Up to 10 eV, the mean ε₂, smoothed, has peaks of 1.5 at 3.4 eV, 7.4 at 4.8 eV and 2.8 at 8.0 eV.", "Sunlight (AM1.5G) offers 2.8 mA/cm² above the band gap of 2.84 eV, of which a film 500 nm thick on a mirror, with no reflection at its front, absorbs 1.8. With only the radiative loss of a perfect absorber with that gap, a film's efficiency would be 4.2%.", "The remaining notes are on the crystal's structure and ground state.", "Its volume ends 5% smaller than in the measured structure from which it began. The calculation leaves out thermal and zero-point expansion.", "The magnetic order is undecided, since the lowest states are too close to rank with confidence."]}, "run_times": {"this_property": ["HSE06 single point with band energies (31 atoms, 30 k-points, bands at 7 k-points, spin-polarised): 82 s on 16 vCPUs (AMD EPYC).", "r²SCAN+U+rVV10 single point with independent-particle optics, 2 runs (31 atoms, 160 k-points, spin-polarised): 1.7 min (1 k-point for the optics, 45 empty bands) and 19 min (76 empty bands) on 16 vCPUs (AMD EPYC).", "Together these used 5.9 vCPU-hours."]}}